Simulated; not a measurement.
{"formula": "Mg3Rh2AgIn3", "space_group": "P-62m", "property": "orbital make-up of the electronic states", "method": {"name": "r²SCAN, with Löwdin's projections of the states", "program": "our DFT code", "known_error": "In our tests on 61 crystals, our DFT code and VASP agreed within 0.05 eV on a centre and 1 point on a share nine times in ten, but another choice of orbitals often changes a share by 10 to 60% of itself, and typically moves a centre by 0.1 eV, or by 0.3 for an early metal's d and 0.7 for a metal's p."}, "notes": ["Our DFT code projects the states on free atoms' orbitals, made orthogonal by Löwdin's method, and our own script averages over energy, so counts and shares are approximate.", "A shell's centre is the mean energy of the middle 80% of its filled states, over all its element's atoms, and its marks are the means around their 10% and 90% points. Its count includes its share of the bonds, so a formally empty shell has one too.", "Energies are from the Fermi level, and states are counted down to −12 eV, or −17 for In 5s and In 5p. A shell may have gaps between its marks, so its centre is a mean and needn't be a level. Weight in a distant band can pull a mark far out, and the centre too.", "Densities of states are of both spins, and are converged to about 5%, except beside narrow peaks and in dips. Those at the Fermi level are averaged over about 0.1 eV, so beside a steep edge they take in its tail.", "The rest of the states lies in shells that aren't named, such as most elements' outer s, or in no orbital, as between the atoms. Most metals' empty p shells aren't projected on, so their neighbours' counts and shares take in part of that weight.", "These states are calculated without spin–orbit coupling, which would split In 5p."], "structure": {"cell": {"a": 7.669, "c": 3.199}, "sites": [["Mg", "3f", 0.2914, 0, 0], ["Rh", "2c", "1/3", "2/3", 0], ["Ag", "1b", 0, 0, 0.5], ["In", "3g", 0.6174, 0, 0.5]], "relaxed_in": "r²SCAN", "starting_structure": "a calculated one from the Alexandria database"}, "values": {"filled_shells": {"Rh 4d": {"electrons_per_atom": 8.6, "centre_eV": -2.13, "lower_mark_eV": -3.6, "upper_mark_eV": -0.9}, "Ag 4d": {"electrons_per_atom": 9.8, "centre_eV": -5.73, "lower_mark_eV": -6.3, "upper_mark_eV": -5.0}, "In 5s": {"electrons_per_atom": 1.3, "centre_eV": -6.07, "lower_mark_eV": -8.4, "upper_mark_eV": -2.1}, "In 5p": {"electrons_per_atom": 2.6, "centre_eV": -3.16, "lower_mark_eV": -6.6, "upper_mark_eV": -0.6}}, "states_at_the_fermi_level_per_eV_per_atom": 0.4, "mean_states_per_eV_per_atom_in_ranges_from_the_fermi_level": {"−1.5 to 0 eV": 0.55, "−0.3 to 0 eV": 0.42, "0 to 0.3 eV": 0.41, "0 to 1.5 eV": 0.29}, "shares_at_the_fermi_level_percent": {"In 5p": 38, "Rh 4d": 36, "In 5s": 5, "Ag 4d": 1, "the rest": 20}, "states_at_the_fermi_level_per_eV_per_atom_of_its_element": {"Rh 4d": 0.64, "Ag 4d": 0.029, "In 5s": 0.065, "In 5p": 0.45}}, "ground_state": {"method": "r²SCAN", "program": "our DFT code", "energy_above_hull_meV_per_atom": 82, "magnetic_order": "none"}, "notes_on_the_results": {"notes": ["Within 1.5 eV of the Fermi level the density of states, per eV and atom and averaged over about 0.1 eV, is highest (1.03) at −1.40 eV. Within 1.5 eV of the Fermi level it is lowest (0.19) at +0.70 eV."]}, "run_times": {"this_property": ["Our DFT code, r²SCAN single point with density of states (9 atoms, 396 k-points, 2,100-point k-mesh for the density of states): 22 s on 16 vCPUs (AMD EPYC)."]}}